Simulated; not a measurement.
{"compound": "Al2(OtBu)6", "formula": "C24H54Al2O6", "g_per_mol": 492.7, "ligands_with_charges_guessed_from_their_bond_lengths": {"OtBu": "CC(C)(C)[O-], bound 4 by 1 O, 2 by 1 O to 2 metal atoms in the start"}, "crystal": "This packing is hypothetical. The start is the measured structure of In2(OtBu)6 (at 223 K, Seigi Suh and David M. Hoffman, 2000, doi:10.1021/ja000845a; COD 4116166), with its In replaced by Al. A real crystal of the compound, if there is one, may pack or join in another way, which would probably make it less volatile. Some of its sites were disordered, and only one of each was kept. As it's used here, it's in P-1 and is made of molecules, with 1 C24H54Al2O6 in a primitive cell.", "method": "Plane-wave PAW DFT in VASP 6.6.1, at 520 eV, without spin–orbit coupling. rev-vdW-DF2 relaxed the crystal, with its cell and in its starting symmetry unless a mode at Γ proved clearly unstable, and the free molecule. r²SCAN-D4, r²SCAN+rVV10 and, in all but the dearest crystals, PBE0-D4 are single points on those structures. The compound is taken to stay this crystal and to evaporate whole: melting, other crystal forms, the loss of a ligand and decomposition weren't calculated, so a value doesn't show that it can be sublimed. Each molecule is in a cube that keeps it over 9 Å from its images, with a dipole correction. The crystal's k-mesh is 2×2×2 for its energies, in a primitive cell of 9.7×9.8×9.9 Å. PBE0's exact exchange is cut off at 7 Å in both phases. No other size of molecule was tried in the vapour. Every method shares rev-vdW-DF2's harmonic vibrations. The crystal has no thermal expansion or disorder, which overstates the entropy of sublimation and the pressure. The gas is ideal, with one conformer and any mirror image. Above its melting point the real pressure is the liquid's, which is lower. The vibrations come from finite differences, of 0.015 Å in the gas and 0.015 Å in the crystal, in a cell of 258 atoms at one k-point, with Phonopy and no dipole–dipole correction. Imaginary modes count as real, and none as under 8 cm⁻¹. By our own approximation, each group that can turn has a weak further spring, so that its entropy tends to a free rotor's and doesn't grow without limit.", "known_errors": ["In a check against measurements, rev-vdW-DF2 met our marks for enthalpies and temperatures, but missed our mark for changes between like compounds. They're mostly halides, carbonyls, cyclopentadienyls and β-diketonates, with no amide or alkoxide. Some vibrations, single points and gases' shapes were redone after its first scores.", "On 69 measured crystals the enthalpy's mean error was 13% in rev-vdW-DF2, 13% in r²SCAN-D4, 19% in r²SCAN+rVV10 and 11% in PBE0-D4, with biases of +8%, +3%, +17% and +3%. Part of that is the measurements', as two of one compound differ by 13% on average, in the 39 that have several. In rev-vdW-DF2 the change between 92 like pairs was off by 14 kJ/mol (81% of its mean size), with the right sign in 40 of the 53 changes of 10 kJ/mol or more.", "On 29, the kelvins at which a measured pressure is reached were off by 8%, 12%, 8% and 12%, in that order of methods, and the pressures by a mean 1.0, 1.6, 1.0 and 1.7 powers of ten. For the 16 metal-organics, hypothetical packings included, log10 of the calculated pressure over the measured one averaged +1.2, +1.9, +0.1 and +2.4, and 9 M(acac)3's entropies of sublimation were 12 to 20% too high, which r²SCAN+rVV10's high enthalpies offset.", "Hypothetical packings were off by 24% in 25 enthalpies and 15% in 6 temperatures, in rev-vdW-DF2. The worst temperature, ZrBr4's, was off by -44%.", "A second DFT program, our DFT code, repeated 44 early crystals' static energies on the same structures. It differed by a mean 1.5% in r²SCAN+rVV10, but was always lower in rev-vdW-DF2: by 4 to 7% for compounds with carbon, and by up to 18% for halides.", "In small crystals, 680 eV (six tested) or finer grids (five) moved the static energies by 0.6% at most. Another 3 Å on the least vacuum and the mesh's least repeat (eleven) moved them by up to 0.3%, or 2% in SbI3. A larger cell for the vibrations moved six crystals' entropies by up to 1.6%, and their lowest optical modes by up to 7%, but in 39 whose first cell had forces of over 0.04 eV/Å it moved the entropy by up to 6%, and in 17 of those a low mode by 10 to 58%. ", "For a random 30 early molecules of over 35 atoms, a longer search of the gas's shapes, from another seed, gained at most 0.6 kJ/mol (0.3% of the static energy). "], "spin": {"net_unpaired_electrons": "0", "about": "No other spin of the crystal's own molecule was calculated. The monomer's spin was chosen separately."}, "sublimation": [{"change": "Al2(OtBu)6, crystal → Al2(OtBu)6, gas", "static_energy_kJ_per_mol": {"rev-vdW-DF2": 139.4, "r²SCAN-D4": 116.2, "r²SCAN+rVV10": 138.7, "PBE0-D4": 111.1, "range": "28.3 kJ/mol, 22% of their mean size"}, "enthalpy_at_298_K_kJ_per_mol": {"rev-vdW-DF2": 136.3, "r²SCAN-D4": 113.0, "r²SCAN+rVV10": 135.6, "PBE0-D4": 107.9, "range": "28.4 kJ/mol, 23% of their mean size"}, "entropy_at_298_K_and_1_bar_J_per_mol_K": 261, "zero_point_change_kJ_per_mol": -2.8}, {"change": "1/2 Al2(OtBu)6, crystal → AlC12H27O3 (the monomer), gas", "static_energy_kJ_per_mol": {"rev-vdW-DF2": 203.8, "r²SCAN-D4": 204.2, "r²SCAN+rVV10": 218.1, "PBE0-D4": 198.9, "range": "19.2 kJ/mol, 9% of their mean size"}, "enthalpy_at_298_K_kJ_per_mol": {"rev-vdW-DF2": 199.5, "r²SCAN-D4": 199.9, "r²SCAN+rVV10": 213.8, "PBE0-D4": 194.6, "range": "19.2 kJ/mol, 10% of their mean size"}, "entropy_at_298_K_and_1_bar_J_per_mol_K": 260, "zero_point_change_kJ_per_mol": -4.9}], "vapour_pressure_over_the_crystal": {"°C": [25, 100, 150, 200], "log10_Pa": {"r²SCAN-D4": [-1.1, 2.8, 4.7, 6.1], "r²SCAN+rVV10": [-5.1, -0.3, 1.9, 3.6], "PBE0-D4": [-0.3, 5.3, 6.7]}, "K_at_which_it_is_133_Pa_(1_Torr)": {"rev-vdW-DF2": 432, "r²SCAN-D4": 357, "r²SCAN+rVV10": 430, "PBE0-D4": 341, "range": "91 K, 23% of their mean size"}, "share_of_the_molecules_there": {"Al2(OtBu)6": {"rev-vdW-DF2": 1.0, "r²SCAN-D4": 1.0, "r²SCAN+rVV10": 1.0, "PBE0-D4": 1.0}, "AlC12H27O3 (the monomer)": {"rev-vdW-DF2": 1.9e-08, "r²SCAN-D4": 1.7e-13, "r²SCAN+rVV10": 2.6e-10, "PBE0-D4": 4.4e-14}}}, "parts_of_the_first_static_energy_kJ_per_mol": {"parting_the_rigid_molecules_in_rev-vdW-DF2": 144.5, "their_relaxing_in_the_gas_in_rev-vdW-DF2": -5.1, "the_D4_term_of_r²SCAN-D4": 90.6, "the_D4_term_of_PBE0-D4": 138.6}, "in_rev-vdW-DF2": {"mean_bonds_Å": {"relaxed_crystal": {"Al–O": 1.78}, "gas": {"Al–O": 1.777}}, "crystal": {"density_g_per_cm3": 1.096, "short_contacts_between_molecules_Å": {"H···H": 2.21, "C···H": 2.85, "C···C": 3.72}, "lowest_optical_modes_at_Γ_cm-1": "37 41 44 47 50 57 59 69 70 74 80 85", "space_group": "P-1", "hall_symbol": "-P 1", "cell_Å_and_degrees": [9.698, 9.717, 9.854, 86.781, 68.914, 60.575], "fractional_sites": "Al 0.1344 0.3620 0.4007; O 0.3435 0.3135 0.3148; O 0.0941 0.2209 0.3548; O 0.9655 0.5655 0.4003; C 0.5890 0.2758 0.3546; C 0.3648 0.5499 0.3392; C 0.5561 0.3388 0.1155; C 0.2587 0.1216 0.0942; C 0.3530 0.9597 0.2848; C 0.0862 0.0067 0.2569; C 0.0608 0.6031 0.1450; C 0.7854 0.8156 0.3337; C 0.8107 0.5589 0.2559; C 0.4600 0.3709 0.2828; C 0.1981 0.0786 0.2486; C 0.9046 0.6364 0.2824; H 0.6853 0.3127 0.3296; H 0.6557 0.1475 0.3136; H 0.5247 0.2930 0.4749; H 0.2756 0.6192 0.2847; H 0.4554 0.5933 0.3171; H 0.2896 0.5760 0.4586; H 0.4657 0.3988 0.0602; H 0.6281 0.2094 0.0768; H 0.6475 0.3822 0.0837; H 0.3356 0.1772 0.0891; H 0.1472 0.2062 0.0680; H 0.3383 0.0150 0.0094; H 0.4341 0.8491 0.2043; H 0.3096 0.9278 0.3951; H 0.4308 0.0132 0.2828; H 0.0399 0.9785 0.3684; H 0.1592 0.8960 0.1778; H 0.9743 0.0921 0.2317; H 0.1259 0.6619 0.1637; H 0.0207 0.6498 0.0530; H 0.1529 0.4738 0.1123; H 0.8526 0.8688 0.3585; H 0.6715 0.8408 0.4326; H 0.7409 0.8733 0.2464; H 0.8958 0.4286 0.2251; H 0.7646 0.6090 0.1674; H 0.6995 0.5822 0.3561"}, "gas": {"Al2(OtBu)6": {"search": "The learned potential OrbMol-v2 relaxed 40 shaken starts, with any groups turned, and no other isomer tried. DFT relaxed the shape that it has in the crystal's start, and the potential's lowest. They ended within 0.3 kJ/mol.", "ligand_atoms_at_bonding_distance": "Al has 4 O (×2)", "dipole_D": 0.0, "symmetry_within_0.3_Å": {"symmetry_number": 1}, "lowest_modes_cm-1": "19 30 31 34 37 44 44 52 56 64 72 75", "structure_Å": "Al -0.842 -1.067 0.334; Al 0.842 1.067 -0.334; O -0.760 -2.051 1.724; O -2.108 -1.459 -0.753; O 0.760 2.051 -1.724; O 2.108 1.459 0.753; O 0.713 -0.752 -0.609; O -0.713 0.752 0.609; C -0.824 -2.191 4.111; C 1.329 -1.654 2.915; C 0.304 -3.946 2.727; C -2.456 -3.857 -0.842; C -4.051 -2.357 0.389; C -3.893 -2.233 -2.119; C 0.824 2.191 -4.111; C -1.329 1.654 -2.915; C -0.304 3.946 -2.727; C 2.456 3.857 0.842; C 4.051 2.357 -0.389; C 3.893 2.233 2.119; C 1.606 -2.991 -0.848; C 2.823 -0.991 -1.762; C 0.668 -1.757 -2.826; C -1.606 2.991 0.848; C -2.823 0.991 1.762; C -0.668 1.757 2.826; C 0.016 -2.444 2.853; C -3.115 -2.471 -0.821; C -0.016 2.444 -2.853; C 3.115 2.471 0.821; C 1.459 -1.632 -1.525; C -1.459 1.632 1.525; H -0.293 -2.522 5.018; H -1.776 -2.740 4.041; H -1.053 -1.120 4.218; H 1.939 -1.841 2.017; H 1.921 -1.945 3.797; H 1.141 -0.571 2.968; H 0.896 -4.150 1.823; H -0.642 -4.504 2.655; H 0.865 -4.317 3.600; H -1.878 -4.013 0.083; H -1.778 -3.944 -1.706; H -3.212 -4.656 -0.918; H -4.845 -3.120 0.349; H -4.528 -1.364 0.408; H -3.481 -2.494 1.321; H -4.336 -1.225 -2.111; H -4.699 -2.972 -2.245; H -3.215 -2.302 -2.984; H 0.293 2.522 -5.018; H 1.776 2.740 -4.041; H 1.053 1.120 -4.218; H -1.939 1.841 -2.017; H -1.921 1.945 -3.797; H -1.141 0.571 -2.968; H -0.896 4.150 -1.823; H 0.642 4.504 -2.655; H -0.865 4.317 -3.600; H 1.878 4.013 -0.083; H 1.778 3.944 1.706; H 3.212 4.656 0.918; H 4.845 3.120 -0.349; H 4.528 1.364 -0.408; H 3.481 2.494 -1.321; H 4.336 1.225 2.111; H 4.699 2.972 2.245; H 3.215 2.302 2.984; H 2.177 -2.901 0.088; H 2.141 -3.685 -1.515; H 0.622 -3.430 -0.620; H 3.365 -0.873 -0.812; H 2.714 0.000 -2.232; H 3.424 -1.622 -2.435; H -0.353 -2.113 -2.624; H 1.169 -2.466 -3.504; H 0.602 -0.785 -3.333; H -2.177 2.901 -0.088; H -2.141 3.685 1.515; H -0.622 3.430 0.620; H -3.365 0.873 0.812; H -2.714 0.000 2.232; H -3.424 1.622 2.435; H 0.353 2.113 2.624; H -1.169 2.466 3.504; H -0.602 0.785 3.333"}, "AlC12H27O3 (the monomer)": {"search": "The learned potential OrbMol-v2 relaxed 40 shaken starts, with its groups turned and its ligands swung about the metal. DFT relaxed the shape that it has in the crystal's start, and the potential's lowest. They ended within 0.3 kJ/mol.", "net_unpaired_electrons": 0, "ligand_atoms_at_bonding_distance": "Al has 3 O", "dipole_D": 0.01, "symmetry_within_0.3_Å": {"symmetry_number": 3}, "lowest_modes_cm-1": "19 21 21 30 44 44 69 69 100 179 179 219", "structure_Å": "Al 0.000 0.000 0.000; O 1.150 -0.145 -1.242; O 0.147 1.238 1.154; O -1.297 -1.093 0.089; C 0.080 -0.960 -3.256; C 1.462 -2.481 -1.800; C 2.571 -0.623 -3.090; C 0.642 3.067 2.593; C 2.489 1.687 1.578; C 1.107 3.208 0.122; C -1.878 -1.488 2.406; C -3.260 0.033 0.950; C -3.213 -2.444 0.496; C 1.308 -1.058 -2.345; C 1.102 2.298 1.354; C -2.410 -1.240 0.991; H 0.186 -1.618 -4.133; H -0.043 0.075 -3.613; H -0.828 -1.257 -2.708; H 2.325 -2.532 -1.117; H 1.624 -3.202 -2.616; H 0.555 -2.780 -1.250; H 3.440 -0.666 -2.416; H 2.462 0.411 -3.448; H 2.763 -1.277 -3.955; H -0.368 3.473 2.433; H 1.326 3.901 2.816; H 0.611 2.396 3.465; H 3.239 2.469 1.774; H 2.805 1.120 0.688; H 2.465 1.006 2.443; H 1.422 2.643 -0.770; H 1.800 4.053 0.258; H 0.098 3.612 -0.052; H -1.239 -2.384 2.417; H -1.286 -0.624 2.749; H -2.705 -1.643 3.117; H -2.669 0.899 1.291; H -3.606 0.223 -0.079; H -4.143 -0.060 1.600; H -2.583 -3.346 0.499; H -4.089 -2.624 1.139; H -3.562 -2.269 -0.533"}}}, "run_times": ["r²SCAN single point on a molecule, to choose its spin, in VASP (86 atoms): 57 s on 32 vCPUs (Intel Xeon).", "rev-vdW-DF2 relaxation of a crystal and its cell in VASP (86 atoms): 861 s on 16 vCPUs (AMD EPYC).", "rev-vdW-DF2 force constants of a crystal by finite differences in VASP, 8 runs (258 atoms): 2,020 to 3,702 s each on 32 vCPUs (AMD EPYC, Intel Xeon).", "phonons and free energies from the force constants, in Phonopy (86 atoms): 3 s on 4 vCPUs (AMD EPYC).", "single points on a crystal, up to r²SCAN+rVV10, in VASP (86 atoms): 464 s on 16 vCPUs (AMD EPYC).", "single points on a crystal, up to PBE0, in VASP (86 atoms): 2,218 s on 16 vCPUs (AMD EPYC).", "rev-vdW-DF2 single point on a molecule in its crystal's shape, in VASP (86 atoms): 152 s on 32 vCPUs (AMD EPYC).", "a search of a molecule's shapes, with the learned potential OrbMol-v2, 3 runs (43 to 86 atoms): 121 to 703 s each on 8 vCPUs (AMD EPYC).", "rev-vdW-DF2 relaxation of a molecule in VASP, 2 runs (86 atoms): 796 to 1,144 s each on 32 vCPUs (AMD EPYC).", "rev-vdW-DF2 force constants of a molecule by finite differences in VASP, 12 runs (86 atoms): 990 to 1,592 s each on 32 vCPUs (AMD EPYC, Intel Xeon).", "single points on a molecule, up to r²SCAN+rVV10, in VASP (86 atoms): 436 s on 32 vCPUs (AMD EPYC).", "single points on a molecule, up to PBE0, in VASP (86 atoms): 1,324 s on 32 vCPUs (AMD EPYC).", "r²SCAN single point on a molecule, to choose its spin, in VASP (43 atoms): 54 s on 16 vCPUs (AMD EPYC).", "rev-vdW-DF2 relaxation of a molecule in VASP, 2 runs (43 atoms): 347 to 1,074 s each on 16 vCPUs (AMD EPYC, Intel Xeon).", "rev-vdW-DF2 force constants of a molecule by finite differences in VASP, 2 runs (43 atoms): 1,121 to 1,432 s each on 16 vCPUs (AMD EPYC).", "single points on a molecule, up to r²SCAN+rVV10, in VASP (43 atoms): 354 s on 16 vCPUs (AMD EPYC).", "single points on a molecule, up to PBE0, in VASP (43 atoms): 228 s on 16 vCPUs (AMD EPYC)."]}